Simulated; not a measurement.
{"formula": "Ta2CuZn3", "space_group": "P6_3/mmc", "property": "optical response and colour of a metal", "method": {"name": "r²SCAN", "program": "dft", "known_error": "In our tests on 21 metals, its reflectance near 633 nm missed the measured one by 4 percentage points in the median, but by 19 to 28 in copper, TiN and AuAl₂, and in an earlier test by 38 in VN."}, "notes": ["The spectrum is that of independent particles, without local fields or spin–orbit coupling. The free electrons' damping isn't calculated, but taken as 0.1 eV. The transitions between bands are smeared by 0.1 eV, and their lifetimes, which would smooth peaks and dips, are left out.", "A reflectance is a flat surface's at normal incidence, and the colour is that of its mirror reflection in daylight. They and ε are means over polarisations. The film is free-standing and has that mean ε, and the sunlight is AM1.5G. The sphere is far smaller than the wavelength, and a value for a range is a mean over photon energy.", "These are the figures of the magnetic order that is given, and can change much with that order. The plasma energy and colour can be far off if the moments are false.", "The lowest plasmon is taken as the first energy at which ε₁ rises through zero with an ε₂ under 2, or under 5 if that zero is sharp. The strongest peak of energy loss can lie far higher. Over 8 eV ε₁ often grazes zero, so the plasmon can be many eV wide, and another zero could have counted. Its energy hasn't been tested against measurement."], "caution": "The crystal's structure or ground state is in some doubt; see the notes after the results.", "values": {"unscreened_plasma_energy_of_free_electrons_eV": 3.45, "least_unscreened_plasma_energy_over_polarisations_eV": 3.38, "polarisation_of_plasmon_and_onset": "none, as they are those of the mean ε", "lowest_plasmon_eV": 16.98, "interband_onset_eV": null, "reflectance_percent": {"450 nm": 49, "550 nm": 52, "633 nm": 58, "650 nm": 59}, "permittivity_at_633_nm": {"ε1": -5.3, "ε2": 17}, "interband_ε2": {"0.5 eV": 66, "0.75 eV": 62, "1 eV": 39, "1.25 eV": 35, "1.5 eV": 30, "2 eV": 16, "3 eV": 11, "5 eV": 8.3}, "plasmonic_quality_−ε1/ε2_at_633_nm": 0.31, "colour_CIELAB": {"L*": 77, "a*": 2, "b*": 4, "C*": 5}, "sunlight_absorbed_by_an_opaque_piece_percent": 41, "daylight_through_a_10_nm_film_percent": 28, "width_of_hyperbolic_range_eV": 0.0, "absorption_of_a_small_sphere_in_water_um2_per_um3": {"400 to 700 nm": 18, "700 to 1350 nm": 4.6}, "mean_interband_ε2_from_800_to_2500_nm": 46}, "structure": {"cell": {"a": 4.991, "c": 7.94}, "sites": [["Ta", "4f", "1/3", "2/3", 0.0665], ["Cu", "2a", 0, 0, 0], ["Zn", "6h", 0.8298, 0.6596, 0.25]], "relaxed_in": "r²SCAN", "starting_structure": "a calculated one from the Alexandria database"}, "ground_state": {"method": "r²SCAN", "program": "dft", "energy_above_hull_meV_per_atom": 40, "magnetic_order": "ferromagnetic", "kind_of_order_is_decided_in_this_method": false}, "notes_on_the_results": {"notes": ["The free electrons' plasma energy is 3.45 eV (3.4 across c and 3.6 along c). The mean ε₁ first rises through zero at 3.11 eV, but with an ε₂ of 10 that is too damped to count as a plasmon. The lowest zero that is sharp, or has little loss, is the plasmon at 16.98 eV.", "Up to 8 eV, the mean ε₂ of the transitions between bands has a local peak of 11 at 7.2 eV. It is already over 1 at 0.3 eV, the lowest energy that is looked at, so no onset is given. A clear window, in which it stays under 1 just above the plasmon, is looked for only where the plasmon lies under 5 eV.", "At 633 nm, by axis, ε is −2.8 + 16i across c and −10 + 18i along c. Depending on the polarisation, it reflects 54% across c and 65% along c, a contrast of 11 points.", "The absorption of a small sphere of it in water has no strong, clear peak between 0.5 and 5 eV, but rises to 58 μm² per μm³ by 5 eV. The sphere's plasmon needs ε₁ near −3.5 and a small ε₂.", "From 2.11 eV to 2.57 eV, ε₁ is negative for one polarisation and positive for another, and that is the widest of several such stretches. But to count as hyperbolic it has to be larger in size than ε₂ in both, and no such range is 0.05 eV wide. Within that stretch it comes nearest at 2.24 eV, where ε is 1.2 + 16i across c and −6.2 + 14i along c.", "The remaining notes are on the crystal's structure and ground state.", "The magnetic order is undecided, since the lowest states are too close to rank with confidence. DFT often gives a metal weak moments that the real one lacks, so this one's may not be real."]}, "run_times": {"this_property": ["r²SCAN single point with independent-particle optics (12 atoms, 700 k-points, 157 bands, k·p interpolation between the k-points, spin-polarised): 66 s on 16 vCPUs (AMD EPYC)."]}}